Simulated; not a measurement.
{"series": "Wet etching by water, with 3 further water molecules: Si–F, with OH or F on the centre", "what_changes": "the number of F groups on the centre", "about": "These values are gathered from the members' own records, and the series may have further members that aren't given here. A pair of members is compared in the methods that have both. The methods disagree on it if two put it in opposite orders, each by more than any stated margin, and it's otherwise too close to tell if one is within that margin. Signs are counted likewise. A percentage is null where the mean size is within the margin. Agreement between methods doesn't show that they're right.", "quantities": [{"quantity": "the free-energy barrier at 25 °C, in kJ/mol, as the largest rise from the separate reactants, their complex or an intermediate", "methods_and_checks": ["Each cluster is a free molecule, whose name gives the bond that breaks after a dash, or as atoms 1 and 2 of its SMILES, and one step's rate isn't a film's etch rate. The functionals' values are def2-TZVPD single points by PySCF 2.15.1, in SMD water unless another continuum is named, on B3LYP-D4's structures, which a learned potential proposed, and with B3LYP-D4's vibrations. Any CCSD(T) is Psi4 1.11's DLPNO, with MP2's correction to the basis limit and ωB97M-V's solvation. The separate reactants are the cluster alone, and the etchant with its waters, each at 1 mol/L but for water, which is pure. Every method's barrier is along the path whose top is the lowest found by ωB97M-V, though it may start from a minimum beside that path, and every method's highest free energy is on that same path, which needn't be the lowest by the other methods. These calculations missed their check against measurements. ωB97M-V's barriers are 13 kJ/mol (17%) off on average for molecules in water, and order 49 of 53 clearly different pairs rightly, but its differences are about as far off as the measured ones are large. Against films' etch rates it's 27 kJ/mol (30%) off for Si, Ge and their compounds, and 44 (54%) too low for metals' oxides. It orders only 24 of 35 clear pairs of films rightly, and wrongly makes nitride faster than silica in dilute HF, and Ge slower than Si in H₂O₂."], "members": [{"member": "Si(OH)₃–F", "note": "Associative.", "ωB97M-V": 76.1, "PBE0-D3(BJ)": 74.8, "r²SCAN-D4": 66.4, "LC-ωPBE-D3(BJ)": 76.8, "CCSD(T)": 88.1, "ωB97M-V in C-PCM": 84.7}, {"member": "Si(OH)₂F–F", "note": "Associative.", "ωB97M-V": 46.8, "PBE0-D3(BJ)": 43.9, "r²SCAN-D4": 37.8, "LC-ωPBE-D3(BJ)": 43.9, "CCSD(T)": 59.9, "ωB97M-V in C-PCM": 55.6}, {"member": "Si(OH)F₂–F", "note": "Associative.", "PBE0-D3(BJ)": 32.2, "r²SCAN-D4": 24.9, "LC-ωPBE-D3(BJ)": 31.9, "CCSD(T)": 45.3, "ωB97M-V in C-PCM": 42.7}]}, {"quantity": "the path's highest free energy above the separate reactants at 25 °C, in kJ/mol", "methods_and_checks": ["Each cluster is a free molecule, whose name gives the bond that breaks after a dash, or as atoms 1 and 2 of its SMILES, and one step's rate isn't a film's etch rate. The functionals' values are def2-TZVPD single points by PySCF 2.15.1, in SMD water unless another continuum is named, on B3LYP-D4's structures, which a learned potential proposed, and with B3LYP-D4's vibrations. Any CCSD(T) is Psi4 1.11's DLPNO, with MP2's correction to the basis limit and ωB97M-V's solvation. The separate reactants are the cluster alone, and the etchant with its waters, each at 1 mol/L but for water, which is pure. Every method's barrier is along the path whose top is the lowest found by ωB97M-V, though it may start from a minimum beside that path, and every method's highest free energy is on that same path, which needn't be the lowest by the other methods. These calculations missed their check against measurements. ωB97M-V's barriers are 13 kJ/mol (17%) off on average for molecules in water, and order 49 of 53 clearly different pairs rightly, but its differences are about as far off as the measured ones are large. Against films' etch rates it's 27 kJ/mol (30%) off for Si, Ge and their compounds, and 44 (54%) too low for metals' oxides. It orders only 24 of 35 clear pairs of films rightly, and wrongly makes nitride faster than silica in dilute HF, and Ge slower than Si in H₂O₂."], "members": [{"member": "Si(OH)₃–F", "ωB97M-V": 76.1, "PBE0-D3(BJ)": 74.8, "r²SCAN-D4": 66.4, "LC-ωPBE-D3(BJ)": 76.8, "CCSD(T)": 88.1, "ωB97M-V in C-PCM": 84.7}, {"member": "Si(OH)₂F–F", "ωB97M-V": 46.8, "PBE0-D3(BJ)": 43.9, "r²SCAN-D4": 37.1, "LC-ωPBE-D3(BJ)": 43.9, "CCSD(T)": 59.9, "ωB97M-V in C-PCM": 55.6}, {"member": "Si(OH)F₂–F", "PBE0-D3(BJ)": 32.2, "r²SCAN-D4": 24.9, "LC-ωPBE-D3(BJ)": 31.9, "CCSD(T)": 45.3, "ωB97M-V in C-PCM": 42.7}]}, {"quantity": "the free energy of the whole reaction with the neutral reagent, between separate molecules with no explicit water at 25 °C, in kJ/mol", "methods_and_checks": ["Each cluster is a free molecule, whose name gives the bond that breaks after a dash, or as atoms 1 and 2 of its SMILES, and one step's rate isn't a film's etch rate. The functionals' values are def2-TZVPD single points by PySCF 2.15.1, in SMD water unless another continuum is named, on B3LYP-D4's structures, which a learned potential proposed, and with B3LYP-D4's vibrations. Any CCSD(T) is Psi4 1.11's DLPNO, with MP2's correction to the basis limit and ωB97M-V's solvation. The separate reactants are the cluster alone, and the etchant with its waters, each at 1 mol/L but for water, which is pure.", "Against eight measured equilibria, ωB97M-V's net reactions are 28 kJ/mol (109%) too favourable for the four in which HF replaces a borate's OH, and 6 (47%) off on average for the rest.", "Against the NBS tables (Wagman et al., J. Phys. Chem. Ref. Data 11, Suppl. 2, 1982), ωB97M-V in SMD hydrates a lone HF 14 kJ/mol (43%) too weakly, and a water 4 kJ/mol (16%) too strongly, which by itself makes the side with HF too high."], "members": [{"member": "Si(OH)₃–F", "ωB97M-V": 34.2, "PBE0-D3(BJ)": 32.8, "r²SCAN-D4": 36.2, "LC-ωPBE-D3(BJ)": 33.0, "CCSD(T)": 35.1, "ωB97M-V in C-PCM": 31.8}, {"member": "Si(OH)₂F–F", "ωB97M-V": 28.8, "PBE0-D3(BJ)": 27.6, "r²SCAN-D4": 31.4, "LC-ωPBE-D3(BJ)": 27.3, "CCSD(T)": 30.2, "ωB97M-V in C-PCM": 26.2}, {"member": "Si(OH)F₂–F", "ωB97M-V": 19.9, "PBE0-D3(BJ)": 18.9, "r²SCAN-D4": 22.8, "LC-ωPBE-D3(BJ)": 18.0, "CCSD(T)": 22.4, "ωB97M-V in C-PCM": 17.2}], "agreement": {"margin": 4.0, "all methods": {"on_each_member's_sign": {"agree": 3, "disagree": 0}, "on_each_pair's_order": {"agree": 3, "disagree": 0}}, "PBE0-D3(BJ) against ωB97M-V": {"on_each_member's_sign": {"agree": 3, "disagree": 0}, "on_each_pair's_order": {"agree": 3, "disagree": 0}, "mean_difference": -1.2, "mean_absolute_difference_as_percent_of_the_mean_size": 4.3, "mean_absolute_difference_in_changes_between_members_as_percent_of_their_mean_size": 2.8}, "r²SCAN-D4 against ωB97M-V": {"on_each_member's_sign": {"agree": 3, "disagree": 0}, "on_each_pair's_order": {"agree": 3, "disagree": 0}, "mean_difference": 2.5, "mean_absolute_difference_as_percent_of_the_mean_size": 9.0, "mean_absolute_difference_in_changes_between_members_as_percent_of_their_mean_size": 6.3}, "LC-ωPBE-D3(BJ) against ωB97M-V": {"on_each_member's_sign": {"agree": 3, "disagree": 0}, "on_each_pair's_order": {"agree": 3, "disagree": 0}, "mean_difference": -1.53, "mean_absolute_difference_as_percent_of_the_mean_size": 5.5, "mean_absolute_difference_in_changes_between_members_as_percent_of_their_mean_size": 4.9}, "CCSD(T) against ωB97M-V": {"on_each_member's_sign": {"agree": 3, "disagree": 0}, "on_each_pair's_order": {"agree": 3, "disagree": 0}, "mean_difference": 1.6, "mean_absolute_difference_as_percent_of_the_mean_size": 5.8, "mean_absolute_difference_in_changes_between_members_as_percent_of_their_mean_size": 11.2}, "ωB97M-V in C-PCM against ωB97M-V": {"on_each_member's_sign": {"agree": 3, "disagree": 0}, "on_each_pair's_order": {"agree": 3, "disagree": 0}, "mean_difference": -2.57, "mean_absolute_difference_as_percent_of_the_mean_size": 9.3, "mean_absolute_difference_in_changes_between_members_as_percent_of_their_mean_size": 2.1}}}]}